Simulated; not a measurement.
{"formula": "C20H10N4O4", "space_group": "Cmce", "property": "refractive index and optical absorption", "method": {"name": "r²SCAN+rVV10 by independent particles, moved to HSE06's gap, without excitons, local fields, phonons or spin–orbit coupling", "program": "dft", "known_error": "In our tests on three crystals of molecules or rare-gas atoms the refractive index was 6 to 9% too high, partly because their relaxed cells are denser than the measured ones."}, "notes": ["Local fields, which are strong in a molecule or a molecular ion, would lower the index most along its bonds, and can halve the birefringence, though they hardly changed a carbonate's.", "The onsets rest on HSE06's gap, which is too narrow in such crystals, and leave out excitons, which lower a real edge and so take back much of that error, or reverse it. In our two tests, that gap lay 0.3 and 0.4 eV above the measured edge of absorption.", "Coordinates of k are in the reciprocal axes of the conventional cell."], "caution": "The crystal's structure or ground state is in some doubt; see the notes after the results.", "structure": {"cell": {"a": 34.457, "b": 5.598, "c": 7.746}, "sites": [["C", "8d", 0.1388, 0, 0], ["C", "8f", 0, 0.2244, 0.0912], ["C", "16g", 0.034, 0.1084, 0.044], ["C", "16g", 0.0749, 0.1792, 0.0746], ["C", "16g", 0.1588, 0.1943, 0.9335], ["C", "16g", 0.1991, 0.1849, 0.9369], ["H", "8f", 0, 0.1072, 0.66], ["H", "16g", 0.1436, 0.1536, 0.38], ["H", "16g", 0.2163, 0.1673, 0.3877], ["O", "16g", 0.0867, 0.1467, 0.6503], ["N", "8d", 0.0976, 0, 0], ["N", "8d", 0.2192, 0, 0]], "relaxed_in": "r²SCAN+rVV10", "starting_structure": "a measured one from the Crystallography Open Database"}, "values": {"refractive_index_at_long_wavelengths": 1.86, "electronic_permittivity": 3.45, "refractive_index_at_589_nm": 1.92, "refractive_index_at_589_nm_by_polarisation": {"along a": 2.09, "along b": 1.99, "along c": 1.67}, "birefringence_at_long_wavelengths": 0.372, "birefringence_at_589_nm": 0.423, "abbe_number": null, "onset_of_direct_absorption_at_1_per_μm_eV": 3.41, "onset_above_band_gap_eV": 0.9, "onset_of_direct_absorption_at_10_per_μm_eV": 4.54, "direct_absorption_at_589_nm_per_μm": 0, "efficiency_of_an_ideal_solar_cell_0.5_μm_thick_by_direct_absorption_percent": 2.8}, "ground_state": {"method": "r²SCAN+rVV10", "program": "dft", "energy_above_hull_meV_per_atom": 251, "magnetic_order": "none"}, "notes_on_the_results": {"notes": ["Every transition is moved up by 1.12 eV, which makes the least direct gap 2.51 eV, as in HSE06. That is also its band gap.", "The transition across r²SCAN+rVV10's least direct gap, at the zone-boundary point k = (1, 0, 0), is forbidden or nearly so: its Kane energy 2|p|²/m is under 0.01 eV. The first transition at that point whose mean Kane energy is 1 eV or more lies 2.22 eV higher.", "Direct absorption that is under 1 per μm, but can still matter in a thick piece, begins at the least direct gap of 2.51 eV.", "Some polarisation reaches 1 per μm at 3.35 eV, and at 3.61 eV all of them do, a spread of 0.27 eV. By axis, it is first reached at 3.58 eV along a, 3.43 eV along b and 3.35 eV along c.", "Up to 10 eV, the mean ε₂, smoothed by 0.1 eV, has 6 peaks, of which the lowest in energy and the most prominent are 0.42 at 3.8 eV, 4.4 at 5.3 eV, 5.9 at 6.7 eV and 1.4 at 8.2 eV.", "The mean index rises by 0.0572 from 656 to 486 nm, for an Abbe number of 16.1, which doesn't count, since the crystal absorbs at or near those wavelengths.", "Sunlight (AM1.5G) offers 6.1 mA/cm² above the band gap of 2.51 eV, of which a film 500 nm thick on a mirror, with no reflection at its front, absorbs 1.4. With only the radiative loss of a perfect absorber with that gap, a film's efficiency would be 2.8%.", "The remaining notes are on the crystal's structure and ground state.", "Its volume ends 6% smaller than in the measured structure from which it began. The calculation leaves out thermal and zero-point expansion.", "In our tests on crystals of molecules, so narrow a gap in r²SCAN+rVV10 was typically 25 to 40% narrower than HSE06's, which may itself be too narrow."]}, "run_times": {"this_property": ["HSE06 single point with band energies (76 atoms, 15 k-points, bands at 5 k-points): 57 s on 32 vCPUs (Intel Xeon).", "r²SCAN+rVV10 single point with independent-particle optics (76 atoms, 20 k-points, 10-point k-mesh for the optics, 316 bands, k·p interpolation between the k-points): 79 s on 16 vCPUs (Intel Xeon).", "r²SCAN+rVV10 single point with independent-particle optics (76 atoms, 20 k-points, 1 k-point for the optics, 91 empty bands): 38 s on 16 vCPUs (Intel Xeon).", "Together these used 62 vCPU-minutes."]}}